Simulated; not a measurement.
{"series": "Ions by the loss of NCO from Te(NCO)X, in the gas", "what_changes": "the ligand X", "about": "These values are gathered from the members' own records, and the series may have further members that aren't given here. A pair of members is compared in the methods that have both. The methods disagree on it if two put it in opposite orders, each by more than any stated margin, and it's otherwise too close to tell if one is within that margin. Signs are counted likewise. A percentage is null where the mean size is within the margin. Agreement between methods doesn't show that they're right.", "quantities": [{"quantity": "the threshold at 0 K of dissociative attachment, with the electron on what is lost, in eV", "methods_and_checks": ["A threshold is the least energy that an electron has to bring for the parts at rest, with no barrier or resonance calculated, and a negative one means that the step gives out energy. Single points in PySCF, in a triple-zeta basis with diffuse functions (quadruple zeta for CCSD(T)), on ωB97X-D3(BJ) structures, with a shared spin–orbit shift and, unless the value is vertical, zero-point energy. A member may never have been made. Each ion has the lowest form that any start reached. Other isomers weren't searched for, and may lie lower. Thresholds of attachment aren't checked against measurements."], "members": [{"member": "e⁻ + TeH(NCO) → TeH + NCO⁻ (X = H)", "ωB97M-V": -1.13, "PBE0-D3(BJ)": -0.99, "r²SCAN-D4": -1.04, "B2GP-PLYP-D3(BJ)": -1.1, "CCSD(T)": -1.15}, {"member": "e⁻ + TeMe(NCO) → TeMe + NCO⁻ (X = Me)", "ωB97M-V": -0.98, "PBE0-D3(BJ)": -0.84, "r²SCAN-D4": -0.89, "B2GP-PLYP-D3(BJ)": -0.94, "CCSD(T)": -1.0}, {"member": "e⁻ + TeCl(NCO) → TeCl + NCO⁻ (X = Cl)", "ωB97M-V": -1.06, "PBE0-D3(BJ)": -0.93, "r²SCAN-D4": -0.96, "B2GP-PLYP-D3(BJ)": -1.02, "CCSD(T)": -1.07}, {"member": "e⁻ + Te(NCO)2 → Te(NCO) + NCO⁻ (X = NCO, isocyanato)", "ωB97M-V": -1.03, "PBE0-D3(BJ)": -0.92, "r²SCAN-D4": -0.95, "B2GP-PLYP-D3(BJ)": -1.01, "CCSD(T)": -1.05}], "agreement": {"margin": 0.05, "all methods": {"on_each_member's_sign": {"agree": 4, "disagree": 0}, "on_each_pair's_order": {"agree": 4, "disagree": 0, "too_close_to_tell": 2}}, "PBE0-D3(BJ) against ωB97M-V": {"on_each_member's_sign": {"agree": 4, "disagree": 0}, "on_each_pair's_order": {"agree": 4, "disagree": 0, "too_close_to_tell": 2}, "mean_difference": 0.13, "mean_absolute_difference_as_percent_of_the_mean_size": 12.4, "mean_absolute_difference_in_changes_between_members_as_percent_of_their_mean_size": 20.8}, "r²SCAN-D4 against ωB97M-V": {"on_each_member's_sign": {"agree": 4, "disagree": 0}, "on_each_pair's_order": {"agree": 4, "disagree": 0, "too_close_to_tell": 2}, "mean_difference": 0.09, "mean_absolute_difference_as_percent_of_the_mean_size": 8.6, "mean_absolute_difference_in_changes_between_members_as_percent_of_their_mean_size": 12.5}, "B2GP-PLYP-D3(BJ) against ωB97M-V": {"on_each_member's_sign": {"agree": 4, "disagree": 0}, "on_each_pair's_order": {"agree": 4, "disagree": 0, "too_close_to_tell": 2}, "mean_difference": 0.0325, "mean_absolute_difference_as_percent_of_the_mean_size": 3.1, "mean_absolute_difference_in_changes_between_members_as_percent_of_their_mean_size": 14.6}, "CCSD(T) against ωB97M-V": {"on_each_member's_sign": {"agree": 4, "disagree": 0}, "on_each_pair's_order": {"agree": 4, "disagree": 0, "too_close_to_tell": 2}, "mean_difference": -0.0175, "mean_absolute_difference_as_percent_of_the_mean_size": 1.7, "mean_absolute_difference_in_changes_between_members_as_percent_of_their_mean_size": 6.3}}}, {"quantity": "the threshold at 0 K of dissociative ionisation, in eV", "methods_and_checks": ["A threshold is the least energy that an electron has to bring for the parts at rest, with no barrier or resonance calculated, and a negative one means that the step gives out energy. Single points in PySCF, in a triple-zeta basis with diffuse functions (quadruple zeta for CCSD(T)), on ωB97X-D3(BJ) structures, with a shared spin–orbit shift and, unless the value is vertical, zero-point energy. A member may never have been made. Each ion has the lowest form that any start reached. Other isomers weren't searched for, and may lie lower. The check that follows covers only the members that are marked as within it. On 16 measured thresholds of dissociative ionisation (of halomethanes, three hydrides and three carbonyls), ωB97M-V is off by a mean of 0.25 eV (2.1%), which passes the limit of 3% that was set beforehand, as do its trends."], "members": [{"member": "e⁻ + TeH(NCO) → TeH⁺ + NCO + 2 e⁻ (X = H)", "ωB97M-V": 11.42, "PBE0-D3(BJ)": 11.48, "r²SCAN-D4": 11.37, "B2GP-PLYP-D3(BJ)": 11.48, "CCSD(T)": 11.42}, {"member": "e⁻ + TeMe(NCO) → TeMe⁺ + NCO + 2 e⁻ (X = Me)", "ωB97M-V": 10.87, "PBE0-D3(BJ)": 10.89, "r²SCAN-D4": 10.77, "B2GP-PLYP-D3(BJ)": 10.95, "CCSD(T)": 10.92}, {"member": "e⁻ + TeCl(NCO) → TeCl⁺ + NCO + 2 e⁻ (X = Cl)", "ωB97M-V": 11.32, "PBE0-D3(BJ)": 11.32, "r²SCAN-D4": 11.17, "B2GP-PLYP-D3(BJ)": 11.38, "CCSD(T)": 11.36}, {"member": "e⁻ + Te(NCO)2 → Te(NCO)⁺ + NCO + 2 e⁻ (X = NCO, isocyanato)", "ωB97M-V": 11.2, "PBE0-D3(BJ)": 11.16, "r²SCAN-D4": 11.02, "B2GP-PLYP-D3(BJ)": 11.26, "CCSD(T)": 11.27}], "agreement": {"margin": 0.05, "all methods": {"on_each_member's_sign": {"agree": 4, "disagree": 0}, "on_each_pair's_order": {"agree": 6, "disagree": 0}}, "PBE0-D3(BJ) against ωB97M-V": {"on_each_member's_sign": {"agree": 4, "disagree": 0}, "on_each_pair's_order": {"agree": 6, "disagree": 0}, "mean_difference": 0.01, "mean_absolute_difference_as_percent_of_the_mean_size": 0.3, "mean_absolute_difference_in_changes_between_members_as_percent_of_their_mean_size": 18.1}, "r²SCAN-D4 against ωB97M-V": {"on_each_member's_sign": {"agree": 4, "disagree": 0}, "on_each_pair's_order": {"agree": 6, "disagree": 0}, "mean_difference": -0.12, "mean_absolute_difference_as_percent_of_the_mean_size": 1.1, "mean_absolute_difference_in_changes_between_members_as_percent_of_their_mean_size": 24.9}, "B2GP-PLYP-D3(BJ) against ωB97M-V": {"on_each_member's_sign": {"agree": 4, "disagree": 0}, "on_each_pair's_order": {"agree": 6, "disagree": 0}, "mean_difference": 0.065, "mean_absolute_difference_as_percent_of_the_mean_size": 0.6, "mean_absolute_difference_in_changes_between_members_as_percent_of_their_mean_size": 3.4}, "CCSD(T) against ωB97M-V": {"on_each_member's_sign": {"agree": 4, "disagree": 0}, "on_each_pair's_order": {"agree": 6, "disagree": 0}, "mean_difference": 0.04, "mean_absolute_difference_as_percent_of_the_mean_size": 0.4, "mean_absolute_difference_in_changes_between_members_as_percent_of_their_mean_size": 12.4}}}, {"quantity": "the threshold at 0 K of dissociative attachment, with the electron on what remains, in eV", "methods_and_checks": ["A threshold is the least energy that an electron has to bring for the parts at rest, with no barrier or resonance calculated, and a negative one means that the step gives out energy. Single points in PySCF, in a triple-zeta basis with diffuse functions (quadruple zeta for CCSD(T)), on ωB97X-D3(BJ) structures, with a shared spin–orbit shift and, unless the value is vertical, zero-point energy. A member may never have been made. Each ion has the lowest form that any start reached. Other isomers weren't searched for, and may lie lower. Thresholds of attachment aren't checked against measurements."], "members": [{"member": "e⁻ + TeH(NCO) → TeH⁻ + NCO (X = H)", "ωB97M-V": 0.39, "PBE0-D3(BJ)": 0.44, "r²SCAN-D4": 0.32, "B2GP-PLYP-D3(BJ)": 0.56, "CCSD(T)": 0.42}, {"member": "e⁻ + TeMe(NCO) → TeMe⁻ + NCO (X = Me)", "ωB97M-V": 0.89, "PBE0-D3(BJ)": 0.96, "r²SCAN-D4": 0.85, "B2GP-PLYP-D3(BJ)": 1.06, "CCSD(T)": 0.92}, {"member": "e⁻ + TeCl(NCO) → TeCl⁻ + NCO (X = Cl)", "ωB97M-V": 0.13, "PBE0-D3(BJ)": 0.23, "r²SCAN-D4": 0.15, "B2GP-PLYP-D3(BJ)": 0.3, "CCSD(T)": 0.19}, {"member": "e⁻ + Te(NCO)2 → Te(NCO)⁻ + NCO (X = NCO, isocyanato)", "ωB97M-V": 0.01, "PBE0-D3(BJ)": 0.09, "r²SCAN-D4": 0.06, "B2GP-PLYP-D3(BJ)": 0.16, "CCSD(T)": 0.03}], "agreement": {"margin": 0.05, "all methods": {"on_each_member's_sign": {"agree": 3, "disagree": 0, "too_close_to_tell": 1}, "on_each_pair's_order": {"agree": 6, "disagree": 0}}, "PBE0-D3(BJ) against ωB97M-V": {"on_each_member's_sign": {"agree": 3, "disagree": 0, "too_close_to_tell": 1}, "on_each_pair's_order": {"agree": 6, "disagree": 0}, "mean_difference": 0.075, "mean_absolute_difference_as_percent_of_the_mean_size": 21.1, "mean_absolute_difference_in_changes_between_members_as_percent_of_their_mean_size": 5.5}, "r²SCAN-D4 against ωB97M-V": {"on_each_member's_sign": {"agree": 3, "disagree": 0, "too_close_to_tell": 1}, "on_each_pair's_order": {"agree": 6, "disagree": 0}, "mean_difference": -0.01, "mean_absolute_difference_as_percent_of_the_mean_size": 12.7, "mean_absolute_difference_in_changes_between_members_as_percent_of_their_mean_size": 14.5}, "B2GP-PLYP-D3(BJ) against ωB97M-V": {"on_each_member's_sign": {"agree": 3, "disagree": 0, "too_close_to_tell": 1}, "on_each_pair's_order": {"agree": 6, "disagree": 0}, "mean_difference": 0.165, "mean_absolute_difference_as_percent_of_the_mean_size": 46.5, "mean_absolute_difference_in_changes_between_members_as_percent_of_their_mean_size": 2.1}, "CCSD(T) against ωB97M-V": {"on_each_member's_sign": {"agree": 3, "disagree": 0, "too_close_to_tell": 1}, "on_each_pair's_order": {"agree": 6, "disagree": 0}, "mean_difference": 0.035, "mean_absolute_difference_as_percent_of_the_mean_size": 9.9, "mean_absolute_difference_in_changes_between_members_as_percent_of_their_mean_size": 4.1}}}]}